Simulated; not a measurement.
{"formula": "Au7P10I", "space_group": "P-31m", "property": "refractive index and optical absorption", "method": {"name": "r²SCAN by independent particles, moved to HSE06's gap, without excitons, local fields, phonons or spin–orbit coupling", "program": "dft", "known_error": "In our tests on 54 crystals with direct gaps over 1.2 eV, it missed the refractive index measured below the gap by 3% on average, while Abbe numbers were about a quarter too high, and absorption near the edge was often only half the measured."}, "notes": ["If p, d or f levels of Au and I form a band edge, spin–orbit coupling mixes them, which can shrink the spread between polarisations.", "The remaining notes are on the crystal's structure and ground state.", "With spin–orbit coupling a gap in r²SCAN is usually too narrow, so it needn't be nearer the real one than the gap without."], "caution": "Some of these results are doubtful; see the notes after them.", "values": {"refractive_index_at_long_wavelengths": 3.62, "electronic_permittivity": 13.1, "refractive_index_at_589_nm": 4.34, "refractive_index_at_589_nm_by_polarisation": {"across c": 4.6, "along c": 3.79}, "birefringence_at_long_wavelengths": 0.404, "birefringence_at_589_nm": 0.807, "abbe_number": null, "onset_of_direct_absorption_at_1_per_μm_eV": 1.17, "onset_above_band_gap_eV": 0.22, "onset_of_direct_absorption_at_10_per_μm_eV": 1.71, "direct_absorption_at_589_nm_per_μm": 18, "efficiency_of_an_ideal_solar_cell_0.5_μm_thick_by_direct_absorption_percent": 24.9}, "structure": {"cell": {"a": 6.236, "c": 11.148}, "sites": [["Au", "2c", "1/3", "2/3", 0], ["Au", "2e", 0, 0, 0.2782], ["Au", "3g", 0.5, 0, 0.5], ["P", "4h", "1/3", "2/3", 0.2079], ["P", "6k", 0.375, 0, 0.301], ["I", "1a", 0, 0, 0]], "relaxed_in": "r²SCAN", "starting_structure": "a measured one from the Crystallography Open Database"}, "ground_state": {"method": "r²SCAN", "program": "dft", "energy_above_hull_meV_per_atom": 0, "magnetic_order": "none"}, "notes_on_the_results": {"notes": ["Every transition is moved up by 0.31 eV, which makes the least direct gap 1.11 eV, as in HSE06. The band gap in HSE06 is 0.95 eV, and without phonons nothing is absorbed between the two.", "The transition across r²SCAN's least direct gap, at Γ, is allowed: its Kane energy 2|p|²/m is 1.7 eV, as a mean over polarisations (2.6 across c and 0.00 along c). That is summed over the 2 transitions within about 0.03 eV of the lowest.", "Some polarisation reaches 1 per μm at 1.14 eV, and at 1.61 eV all of them do, a spread of 0.46 eV. By axis, it is first reached at 1.14 eV across c and 1.61 eV along c.", "Up to 8 eV, the mean ε₂, smoothed, has a peak of 21 at 3.5 eV.", "Light of 589 nm lies above the direct gap, so the index there is the real part of a complex one, which we haven't tested and which can change fast with the wavelength. The mean index doesn't rise from 656 nm to 486, where it is 4.16 and 4.10, so it has no Abbe number.", "Sunlight (AM1.5G) offers 50.9 mA/cm² above the band gap of 0.95 eV, of which a film 500 nm thick on a mirror, with no reflection at its front, absorbs 41.1. With only the radiative loss of a perfect absorber with that gap, a film's efficiency would be 24.9%.", "Spin–orbit coupling, which is left out, narrows the least direct gap by 0.16 eV, and may move the onsets by as much.", "The onsets share the error of HSE06's gap. In our tests on 27 semiconductors to which it gave under 1 eV, HSE06 missed the measured gap by 0.2 eV on average.", "The remaining notes are on the crystal's structure and ground state.", "In our tests on compounds of Rh, Ir, Pd, Pt or Au with oxygen or a halogen, so narrow a gap in r²SCAN was typically 45 to 65% narrower than HSE06's, which may itself be too wide."]}, "run_times": {"this_property": ["HSE06 single point with band energies (18 atoms, 48 k-points, bands at 2 k-points): 2.1 min on 16 vCPUs (AMD EPYC).", "r²SCAN single point with independent-particle optics, 2 runs (18 atoms, 144 k-points): 45 s (1 k-point for the optics, 26 empty bands) and 31 min (72 empty bands) on 4 vCPUs (AMD EPYC).", "Together these used 2.6 vCPU-hours."]}}